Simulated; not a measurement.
{"film": "amorphous TeO₂", "guest": "W", "charge": "+4", "method": "Plane-wave PAW DFT in our DFT code, at Γ, in fixed periodic cells with one added atom of the guest. Many starts were proposed by a learned potential, and r²SCAN found every structure here, with a cutoff of 330 eV, coarse grids and a held total spin. Energies are single points at those structures, with a free spin and the program's search for lower electronic states, in r²SCAN, r²SCAN+rVV10 and PBEsol at 570 eV, and in HSE06 and DD-PBE0 at 510 eV. (The cutoffs are smooth, and the program's warnings quote their upper ends, 10% higher.) Another method may prefer another site, spin or path than r²SCAN's. DD-PBE0 is PBE0 with 1/ε∞ of exact exchange, here 0.22. A full shell with a wide gap was tested for a magnetic state only in r²SCAN. There is no spin–orbit coupling, and no thermal or zero-point term. A cell's highest filled and lowest empty Kohn–Sham levels are given where they lie at the guest, shifted for its images, which can put them outside the gap.", "cells": "The film is modelled by 6 periodic cells, with no surface, which were chosen from 8 for a low energy and a wide gap. First the learned potential PET-MAD-S 1.6 quenched them from the melt at a median rate of about 50 K/ps, with springs to keep hot anions from pairing. r²SCAN, in an earlier build of our DFT code, then aged each by keeping whichever of over 100 local disturbances lowered it, and r²SCAN+rVV10 relaxed it to zero stress. This record uses 2 of them.", "check_against_measurements": "This film and charge haven't been checked. In the method's main check, which it missed, singly charged ions' barriers in SiO₂ and As₂Se₃ were about a quarter too low. Six looser comparisons were from 56% too low to 31% too high, and four disputed or doubtful measurements were missed by factors of 2 to 9.", "known_errors": "Cells' barriers scatter by a median 21% of their mean. A missed chain leaves a barrier too high, and a missed site too low. Searched twice as hard from another seed, 11 barriers under 2.8 eV moved by a mean of 7% (37% at worst). Higher ones are usually too high: 11 moved by a mean of 12% (39% at worst), mostly downwards. The RPA, at r²SCAN's structures, differed from 113 full shells' barriers by a mean of 4%, and VASP's r²SCAN from 14 barriers by 1%. In cells four times as large, 9 barriers at charge +1 moved by a mean of 1.4%, and 3 other saddles weren't found again. Real films have rarer and deeper traps, and other defects, than a few small cells do.", "film_alone": {"atoms_in_a_cell": {"O": 68, "Te": 34}, "density_g_per_cm3": 5.61, "r²SCAN_permittivity_at_Γ_as_a_median_of_three_cells": {"static": 24.56, "optical": 4.49}, "gap_at_Γ_eV": {"r²SCAN": 3.12, "r²SCAN+rVV10": 3.09, "PBEsol": 2.74, "HSE06": 3.91, "DD-PBE0": 4.42}}, "definitions": "A cell's barrier is the highest top on the lowest chain of hops found that takes the guest from its lowest site to a site at least 10 Å away, and counts from the lowest site. The search, in r²SCAN, pulled the guest from the low sites in many directions, ran elastic bands between some of them, converged the saddles that mattered, and relaxed to both sides of each. The other methods were run only at the first site and r²SCAN's one or two highest tops, so they can miss their own highest. It's that atom's own barrier, with no field and no other defect. The charge is the whole cell's, and the barrier has no correction for its images. The film's strain energy is that of its atoms as they stand, with the guest taken away, over the untouched film. Its lasting change compares the last site with the first, each emptied and relaxed. Two of the film's atoms count as bonded up to 0.33 Å over their covalent radii's sum, unless both are Si, Ge, B or P and they share two or more N, O or C neighbours. A bond is listed as broken or made only if their distance also changes by over 0.5 Å, and a metal's contacts with metals, Si or Ge aren't listed.", "this_charge's_mean_energy_over_the_stablest_at_mid-gap_eV": {"r²SCAN": 0.67, "HSE06": 0.05}, "mean_barrier_eV": {"r²SCAN": 5.48, "r²SCAN+rVV10": 5.41, "PBEsol": 4.41, "HSE06": 5.52, "DD-PBE0": 5.47}, "methods_spread_percent_of_r²SCAN's": 20, "methods_agree_on_the_cells'_order": true, "rates": {"about": "log₁₀ of the rate a second of such a move, from each method's mean barrier, with an assumed prefactor of 10¹³ a second, no field, and the film and the charge unchanged. An error of 0.2 eV is 1.5 powers of ten at 400 °C.", "100 °C": {"r²SCAN": -61.0, "r²SCAN+rVV10": -60.1, "PBEsol": -46.6, "HSE06": -61.6, "DD-PBE0": -60.9, "r²SCAN's_slowest_and_fastest_cells": [-65.5, -56.5]}, "400 °C": {"r²SCAN": -28.0, "r²SCAN+rVV10": -27.5, "PBEsol": -20.0, "HSE06": -28.3, "DD-PBE0": -28.0, "r²SCAN's_slowest_and_fastest_cells": [-30.5, -25.5]}}, "by_cell": {"cell 1": {"search": "694 pulls (294 of them drawing together atoms of the film that had lost a bond) and 20 bands met 630 sites and 10 converged saddles, in 52,573 force calls, of which the last 3,940 gained little or nothing. It had gone on from a lower site that was found after it first ended.", "barrier_eV": {"r²SCAN": 5.15, "r²SCAN+rVV10": 5.06, "PBEsol": 4.3, "HSE06": 5.34, "DD-PBE0": 5.29}, "r²SCAN": {"lowest_site": {"film's_bonds_changed": {"broken": {"Te–O": 13}, "made": {"Te–O": 8}}, "neighbours_Å": "O 1.73, O 1.88, O 1.90, O 1.97, O 1.99, O 2.11", "guest's_Bader_charge_e": 3.13, "cell's_moment_μB": 0, "lowest_empty_level": {"over_the_film's_valence_edge_eV": 2.02, "share_on_the_guest": 0.3}, "film's_strain_energy_eV": 12.68, "atoms_within_3.6_Å_of_the_guest_xyz": "O 0.74 -1.18 1.02; O 1.46 0.03 -1.19; O -1.38 -1.13 -0.65; O 0.69 1.65 0.84; O -1.46 0.58 1.22; O -0.83 1.40 -1.34; Te -1.54 2.49 1.49; Te -3.12 -1.24 0.31"}, "highest_top": {"distance_from_the_lowest_site_Å": 6.8, "film's_bonds_changed_since_then": {"broken": {"Te–O": 19}, "made": {"Te–O": 23}}, "neighbours_Å": "O 1.78, O 1.78, O 1.81, O 1.81, O 2.17", "guest's_Bader_charge_e": 2.98, "cell's_moment_μB": 0, "film's_strain_energy_eV": 16.89, "atoms_within_3.6_Å_of_the_guest_xyz": "O 1.66 -0.59 0.25; O -0.72 -0.12 -1.63; O -0.50 1.51 0.87; O -0.80 -1.30 0.98; O 1.15 1.51 -1.04; Te 0.88 -1.88 1.89; O 0.69 -0.14 2.97; O -3.18 -0.25 -0.05; O 0.72 -3.13 0.19; Te 1.06 3.27 -0.34; Te -2.91 -0.13 -1.87"}, "hops": [{"top_eV": 3.31, "top_is": "the highest point of a pull or a band, as no saddle converged", "neighbours_at_the_top_Å": "O 1.75, O 1.78, O 1.85, O 2.02, O 2.04", "next_site_eV": 1.2, "neighbours_there_Å": "O 1.75, O 1.80, O 1.85, O 1.94, O 2.01", "guest_moves_Å": 3.6, "film's_largest_move_Å": 3.3, "lesser_sites_passed": 5}, {"top_eV": 5.15, "top_is": "the highest point of a pull or a band, as no saddle converged", "neighbours_at_the_top_Å": "O 1.78, O 1.78, O 1.81, O 1.81, O 2.17", "next_site_eV": 0.89, "neighbours_there_Å": "O 1.77, O 1.90, O 1.92, O 1.93, O 1.96, O 2.10", "guest_moves_Å": 3.0, "film's_largest_move_Å": 4.9, "lesser_sites_passed": 9}, {"top_eV": 3.93, "top_is": "the highest point of a pull or a band, as no saddle converged", "neighbours_at_the_top_Å": "O 1.77, O 1.80, O 1.83, O 1.98, O 2.03, O 2.54", "next_site_eV": 1.2, "neighbours_there_Å": "O 1.77, O 1.85, O 1.93, O 1.96, O 2.00, O 2.05", "guest_moves_Å": 0.1, "film's_largest_move_Å": 2.6, "lesser_sites_passed": 1}, {"top_eV": 5.11, "top_is": "the highest point of a pull or a band, as no saddle converged", "neighbours_at_the_top_Å": "O 1.75, O 1.83, O 1.91, O 1.93, O 2.15, O 2.20", "next_site_eV": 1.65, "neighbours_there_Å": "O 1.77, O 1.79, O 1.95, O 1.96, O 2.02, O 2.17", "guest_moves_Å": 0.7, "film's_largest_move_Å": 3.7, "lesser_sites_passed": 3}, {"top_eV": 3.35, "top_is": "the highest point of a pull or a band, as no saddle converged", "neighbours_at_the_top_Å": "O 1.74, O 1.84, O 1.94, O 1.96, O 1.96, O 2.24", "next_site_eV": 1.18, "neighbours_there_Å": "O 1.75, O 1.85, O 1.92, O 1.99, O 2.04, O 2.10", "guest_moves_Å": 1.7, "film's_largest_move_Å": 2.7, "lesser_sites_passed": 3}, {"top_eV": 4.32, "top_is": "a site with next to no barrier beside it", "neighbours_at_the_top_Å": "O 1.69, O 1.78, O 1.88, O 1.92, O 2.20", "next_site_eV": 4.32, "neighbours_there_Å": "O 1.69, O 1.78, O 1.88, O 1.92, O 2.20", "guest_moves_Å": 3.2, "film's_largest_move_Å": 3.6, "lesser_sites_passed": 5}], "film's_bonds_changed_at_the_end": {"broken": {"Te–O": 38}, "made": {"Te–O": 47}}, "lasting_change_in_the_film_eV": -1.44}}, "cell 2": {"search": "278 pulls (94 of them drawing together atoms of the film that had lost a bond) and 4 bands met 274 sites and 5 converged saddles, in 23,430 force calls, of which the last 8,036 gained little or nothing. It had gone on from a lower site that was found after it first ended.", "barrier_eV": {"r²SCAN": 5.82, "r²SCAN+rVV10": 5.76, "PBEsol": 4.53, "HSE06": 5.7, "DD-PBE0": 5.65}, "r²SCAN": {"lowest_site": {"film's_bonds_changed": {"broken": {"Te–O": 5}, "made": {"Te–O": 3}}, "neighbours_Å": "O 1.74, O 1.80, O 1.92, O 1.92, O 1.97", "guest's_Bader_charge_e": 3.01, "cell's_moment_μB": 0, "lowest_empty_level": {"over_the_film's_valence_edge_eV": 2.13, "share_on_the_guest": 0.43}, "film's_strain_energy_eV": 12.37, "atoms_within_3.6_Å_of_the_guest_xyz": "O -0.48 -0.81 1.46; O 1.66 0.68 0.19; O 0.63 -1.51 -1.00; O -0.80 1.73 0.18; O -1.40 -0.08 -1.38; Te -1.87 1.64 -2.21; Te 3.14 -0.82 0.86; Te -0.22 -2.08 -2.67; O -0.31 1.15 -3.33"}, "highest_top": {"distance_from_the_lowest_site_Å": 10.0, "film's_bonds_changed_since_then": {"broken": {"Te–O": 27}, "made": {"Te–O": 27}}, "neighbours_Å": "O 1.72, O 1.84, O 1.85, O 1.89, O 2.02", "guest's_Bader_charge_e": 3.02, "cell's_moment_μB": 0, "film's_strain_energy_eV": 18.89, "atoms_within_3.6_Å_of_the_guest_xyz": "O -1.50 0.56 0.64; O 1.19 1.19 0.74; O 0.10 0.91 -1.61; O 0.38 -1.42 1.20; O -0.17 -1.58 -1.24; Te 1.30 2.39 -0.81; O 2.78 0.20 -1.20; O -0.37 3.20 -0.38; Te 0.39 -3.22 -0.42; O 2.17 -2.66 -0.29"}, "hops": [{"top_eV": 3.44, "top_is": "the highest point of a pull or a band, as no saddle converged", "neighbours_at_the_top_Å": "O 1.74, O 1.78, O 1.82, O 2.03, O 2.04", "next_site_eV": 1.38, "neighbours_there_Å": "O 1.74, O 1.77, O 1.83, O 2.04, O 2.05", "guest_moves_Å": 3.8, "film's_largest_move_Å": 4.3, "lesser_sites_passed": 3}, {"top_eV": 4.18, "top_is": "the highest point of a pull or a band, as no saddle converged", "neighbours_at_the_top_Å": "O 1.71, O 1.77, O 1.92, O 1.94, O 2.21, O 2.81, Te 3.40", "next_site_eV": 1.75, "neighbours_there_Å": "O 1.73, O 1.81, O 1.84, O 1.91, O 2.31, O 2.32", "guest_moves_Å": 2.1, "film's_largest_move_Å": 3.2}, {"top_eV": 3.83, "top_is": "the highest point of a pull or a band, as no saddle converged", "neighbours_at_the_top_Å": "O 1.71, O 1.88, O 1.91, O 2.02, O 2.15, O 2.16, O 2.75", "next_site_eV": 0.69, "neighbours_there_Å": "O 1.75, O 1.80, O 1.89, O 2.06, O 2.10, O 2.10", "guest_moves_Å": 1.9, "film's_largest_move_Å": 2.0}, {"top_eV": 4.96, "top_is": "the highest point of a pull or a band, as no saddle converged", "neighbours_at_the_top_Å": "O 1.76, O 1.86, O 1.92, O 1.96, O 1.97, O 2.71", "next_site_eV": 1.74, "neighbours_there_Å": "O 1.79, O 1.81, O 1.86, O 1.90, O 2.15, O 2.19", "guest_moves_Å": 2.1, "film's_largest_move_Å": 3.9}, {"top_eV": 5.82, "top_is": "the highest point of a pull or a band, as no saddle converged", "neighbours_at_the_top_Å": "O 1.72, O 1.84, O 1.85, O 1.89, O 2.02", "next_site_eV": 2.38, "neighbours_there_Å": "O 1.75, O 1.79, O 1.88, O 1.94, O 1.97", "guest_moves_Å": 0.3, "film's_largest_move_Å": 2.8}, {"top_eV": 5.02, "top_is": "the highest point of a pull or a band, as no saddle converged", "neighbours_at_the_top_Å": "O 1.81, O 1.82, O 2.06, O 2.09, O 2.10, O 2.12, O 2.17", "next_site_eV": 3.03, "neighbours_there_Å": "O 1.83, O 1.84, O 1.93, O 1.95, O 2.16, O 2.18, O 2.23", "guest_moves_Å": 1.9, "film's_largest_move_Å": 2.0, "lesser_sites_passed": 1}], "film's_bonds_changed_at_the_end": {"broken": {"Te–O": 37}, "made": {"Te–O": 36}}, "lasting_change_in_the_film_eV": 4.7}}}, "doubts": ["Some of these results are doubtful; see the notes after them."], "notes_on_the_results": {"doubts": ["The highest top in cell 1 is the highest point of a pull or a band, as no saddle converged, so it's rough.", "The highest top in cell 2 is the highest point of a pull or a band, as no saddle converged, so it's rough.", "In cell 2 the guest leaves the film damaged, so a lower way probably exists, which may be a collective one.", "In the single step over the highest top in cell 2, one of the film's atoms moves 2.8 Å, and the guest only 0.3 Å. That may be what frees the guest, or a lower chain may avoid it."]}, "run_times": ["further relaxations at one charge, in r²SCAN at the searches' cutoff, in our DFT code, 2 runs (103 atoms): 134 to 148 s each on one H100.", "a stretch of the search for hops, in r²SCAN at the searches' cutoff, in our DFT code, 10 runs (103 atoms): 300 to 2,551 s each on one H100.", "searches for saddles and their ends with a learned potential, and not DFT, 8 runs (103 atoms): 413 to 1,049 s each on one shared H100.", "bands that could complete a lower chain, in r²SCAN at the searches' cutoff, in our DFT code, 2 runs (103 atoms): 21 to 38 s each on one H100.", "relaxations of the film with the guest taken out, in r²SCAN at the searches' cutoff, in our DFT code, 4 runs (102 atoms): 475 to 913 s each on 4 vCPUs (AMD EPYC 9755).", "single points in r²SCAN, with the search for lower states, in our DFT code, 10 runs (102 to 103 atoms): 119 to 2,072 s each on 8 vCPUs (AMD EPYC 9755).", "single points in r²SCAN, then r²SCAN+rVV10, then PBEsol, with the search for lower states, in our DFT code, 5 runs (103 atoms): 208 to 326 s each on 8 vCPUs (AMD EPYC 9755).", "single points in HSE06, then DD-PBE0, with the search for lower states, in our DFT code, 5 runs (103 atoms): 29 to 44 s each on one H100."]}